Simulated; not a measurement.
{"formula": "NH6AsO4", "space_group": "I-42d", "property": "the elastic constants, and the bulk, shear and Young's moduli, in a hybrid", "method": {"name": "small strains in a hybrid, starting from the crystal as relaxed in HSEsol", "program": "dft", "run_in": "HSEsol", "in_general": "The crystal is strained slightly along each independent direction, in the hybrid that relaxed it and its own magnetic order. Each cell's atoms are relaxed on a coarse k-mesh, and r²SCAN's change of stress on a fine one corrects for that, except in a magnetic or correlated insulator, or where a strain nearly closes r²SCAN's gap. The moduli are Hill's means at 0 K. The DFT code relaxes the crystal and each strained cell's atoms, and gives the stresses. Our own scripts combine them and fit the constants.", "caveats": ["In the real crystal, the H of each of the shortest hydrogen bonds lies in one of two places at random. Here it lies midway between them."]}, "structure": {"cell": {"a": 7.45, "c": 8.087}, "sites": [["N", "4a", 0, 0, 0], ["H", "8d", 0.3421, 0.25, 0.125], ["H", "16e", 0.0201, 0.613, 0.3219], ["As", "4b", 0, 0, 0.5], ["O", "16e", 0.0901, 0.6638, 0.8658]], "relaxed_in": "HSEsol", "starting_structure": "a calculated one from the Materials Project"}, "values": {"bulk_modulus_in_GPa": null, "shear_modulus_in_GPa": null, "Young's_modulus_in_GPa": null}, "notes_on_the_results": {"notes": ["There are no elastic constants in HSEsol. The strained cells are first relaxed in r²SCAN, from the hybrid's structure. There a strain of about 1% moves atoms by up to 0.30 Å, too far for the stresses to be taken as linear in it, and one cell gains 3 meV per atom by that. So in that functional, and at that lattice, the crystal is very soft along that motion, or unstable."]}, "run_times": {"this_calculation": ["r²SCAN relaxation in a fixed cell for the elastic constants, 5 runs (24 atoms, 5×5×5 k-mesh): from 21 s (6 steps) to 2.6 min (20 steps) on 16 vCPUs, summing to 6.5 min."]}}